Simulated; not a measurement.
{"material": "KNbO₃/PbZr₀.₇₅Ti₀.₂₅O₃ on KNbO₃(001)", "family": "junctions of perovskite oxides", "design": {"substrate": "KNbO3", "face": "001", "first": "KNbO3", "second": "PbZr0.75Ti0.25O3"}, "junction": "KNbO₃/PbZr₀.₇₅Ti₀.₂₅O₃ on KNbO₃(001)", "structure": "perovskite", "substrate": "KNbO₃", "face": "(001)", "method": {"program": "dft", "version": "0.2.0 for most permittivities and relaxations of superlattices", "settings": "PAW at 520 eV. Each layer is relaxed in r²SCAN as a strained bulk crystal. Its band edges are those of a dielectric-dependent hybrid, which is PBE0 with its share of exact exchange set once to the inverse of the layer's electronic permittivity in r²SCAN. r²SCAN adds the shifts from a finer k-mesh and from spin–orbit coupling. The potentials at the atoms of an r²SCAN superlattice line up the two layers, whose middles are held while the interfaces relax, and the barriers are the mean of its two interfaces'."}, "check_against_measurements": {"summary": "The barrier for holes was compared with five measured junctions (Schafranek et al., 2011; Treske et al., 2015; Baniecki et al., 2017; Kim et al., 2019; Hoffmann et al., 2026), which are too few for a verdict. Two of the five are photoemission values that their authors think 0.3 and 0.4 eV too small, and two more junctions were left out since laboratories disagree. Its mean error was 0.58 eV in a value, more than the measured values' mean size of 0.34 eV, and 0.43 eV in a change between two junctions, which beats predicting no change (0.73 eV) only through one of the five. Two barriers calculated as 1.1 eV were measured as 0.16 and 0.30 eV, and one calculated as −0.54 eV as 0.15 eV. HSE06, which hadn't been chosen beforehand, did better on the same five, with 0.37 eV in a value and 0.16 eV in a change. The barrier for electrons did worse than predicting no change, with a mean error of 1.2 eV on six junctions, whose values were derived from valence offsets and gaps, or from tunnelling fits that their authors call underestimates (Kim et al., 2017 and 2019; Cho et al., 2021). Alloys and the gaps are unchecked.", "properties": {"barrier for holes": {"bar": "missed, with too few cases, an error in a change of 0.43 eV, against a bar of 0.35 and 0.73 for predicting no change, and an error in a value of 0.58 eV, against a bar of 0.17", "least_change_taken_as_resolved": "0.75 eV"}}, "failed": {"barrier for electrons": "an error in a change of 0.83 eV, against a bar of 0.13 and 0.27 for predicting no change"}}, "warnings": "An alloy is one small ordered cell, the interfaces are undoped, and the atoms don't vibrate. Whether a layer could be grown, or would relax its strain, separate or take another structure, is untested. Each bulk layer keeps a centre of inversion, so a ferroelectric is calculated unpolarised. The superlattice's free planes can polarise. In five junctions with a titanate, barring their moves in the plane changed the r²SCAN line-up by up to 0.05 eV. Relaxed in the DFT code's r²SCAN, eleven alloys' lattice constants lay from 0.1% below to 0.8% above the interpolated ones, so an alloy's strains can be out by that much. Two B cations in equal amounts are in rock-salt order, whose gap may be far from a random alloy's. The layers share an AO plane at one interface and a BO₂ plane at the other, and the barriers are the mean of the two. Those planes leave no charge even where the cations' valences differ, so any electron gas is left out.", "definitions": "The barrier for electrons is the second layer's conduction edge less the first's, and that for holes is the first's valence edge less the second's. Of the four methods, the last is the result, and the only one that the check against measurements speaks of. The substrate only sets the lattice in the plane. Strain is positive under tension, against a lattice that in an alloy is interpolated linearly between calculated ones.", "barriers_from_the_first_layer_into_the_second_eV": {"r²SCAN": {"electrons": 1.271, "holes": -0.708}, "HSE06": {"electrons": 1.288, "holes": -0.98}, "dielectric-dependent hybrid": {"electrons": 1.218, "holes": -0.963}, "that hybrid with spin–orbit coupling": {"electrons": 0.997, "holes": -0.948}}, "calculated_alignment": "staggered (type II)", "layers": [{"material": "KNbO₃", "is_an_ordered_model_of_an_alloy": false, "strains_along_the_cell_vectors_in_the_plane_percent": [0.0, 0.0], "principal_strains_in_the_plane_percent": [0.0, 0.0], "strain_along_the_growth_percent": 0.0, "mean_bonds_A": {"Nb–O": 1.998}, "mean_B_O_B_angles_degrees": {"in the plane": 180.0, "across the plane": 180.0}, "electronic_permittivity_r2scan": 5.73, "share_of_exact_exchange": 0.174, "orbitals_of_the_edges_r2scan": {"valence": {"O 2p": 1.0}, "conduction": {"Nb 4d": 1.0}}, "gap_eV": {"r²SCAN": 1.947, "HSE06": 2.828, "dielectric-dependent hybrid": 2.934, "that hybrid with spin–orbit coupling": 2.889}, "structure_before_relaxing_A": {"symbols": ["O", "O", "O", "O", "O", "O", "O", "O", "O", "O", "O", "O", "Nb", "Nb", "Nb", "Nb", "K", "K", "K", "K"], "cell": [[5.652, 0.0, 0.0], [0.0, 5.652, 0.0], [0.0, 0.0, 7.992]], "positions": [[1.2717, 1.5543, -0.199828], [4.0977, 1.2717, 0.199828], [1.5543, 4.3803, -0.199828], [4.3803, 4.0977, 0.199828], [0.28256, 0.0, 1.998], [2.54344, 2.826, 1.998], [1.2717, 1.5543, 4.195828], [4.0977, 1.2717, 3.796172], [1.5543, 4.3803, 4.195828], [4.3803, 4.0977, 3.796172], [-0.28256, 0.0, 5.994], [3.10856, 2.826, 5.994], [0.0, 0.0, 0.0], [2.826, 2.826, 0.0], [0.0, 0.0, 3.996], [2.826, 2.826, 3.996], [2.826, 0.0, 1.998], [0.0, 2.826, 1.998], [2.826, 0.0, 5.994], [0.0, 2.826, 5.994]]}, "structure_after_relaxing_A": {"symbols": ["O", "O", "O", "O", "O", "O", "O", "O", "O", "O", "O", "O", "Nb", "Nb", "Nb", "Nb", "K", "K", "K", "K"], "cell": [[5.652, 0.0, 0.0], [0.0, 5.652, 0.0], [0.0, 0.0, 7.992261]], "positions": [[1.413109, 1.412932, 7.992041], [4.239109, 1.413068, 0.00022], [1.412891, 4.238932, 7.992041], [4.238891, 4.239068, 0.00022], [-0.000508, -0.000347, 1.998065], [2.826508, 2.825653, 1.998065], [1.413109, 1.412932, 3.99635], [4.239109, 1.413068, 3.99591], [1.412891, 4.238932, 3.99635], [4.238891, 4.239068, 3.99591], [5.652508, 0.000347, 5.994196], [2.825492, 2.826347, 5.994196], [0.0, -0.0, 0.0], [2.826, 2.826, 0.0], [0.0, -0.0, 3.99613], [2.826, 2.826, 3.99613], [2.825328, -0.000307, 1.998065], [0.000672, 2.825693, 1.998065], [2.826672, 0.000307, 5.994196], [-0.000672, 2.826307, 5.994196]]}}, {"material": "PbZr₀.₇₅Ti₀.₂₅O₃", "is_an_ordered_model_of_an_alloy": true, "strains_along_the_cell_vectors_in_the_plane_percent": [-2.13, -2.13], "principal_strains_in_the_plane_percent": [-2.13, -2.13], "strain_along_the_growth_percent": 2.29, "mean_bonds_A": {"Zr–O": 2.089, "Ti–O": 1.978}, "mean_B_O_B_angles_degrees": {"in the plane": 158.6, "across the plane": 166.1}, "electronic_permittivity_r2scan": 6.33, "share_of_exact_exchange": 0.158, "orbitals_of_the_edges_r2scan": {"valence": {"O 2p": 0.754, "Pb 6s": 0.236, "Pb 6p": 0.006}, "conduction": {"O 2p": 0.012, "Zr 4d": 0.251, "Ti 3d": 0.714, "Pb 6p": 0.021}}, "gap_eV": {"r²SCAN": 2.511, "HSE06": 3.137, "dielectric-dependent hybrid": 3.189, "that hybrid with spin–orbit coupling": 2.939}, "structure_before_relaxing_A": {"symbols": ["O", "O", "O", "O", "O", "O", "O", "O", "O", "O", "O", "O", "Zr", "Zr", "Zr", "Ti", "Pb", "Pb", "Pb", "Pb"], "cell": [[5.652, 0.0, 0.0], [0.0, 5.652, 0.0], [0.0, 0.0, 8.274193]], "positions": [[1.2717, 1.5543, -0.206832], [4.0977, 1.2717, 0.206832], [1.5543, 4.3803, -0.206832], [4.3803, 4.0977, 0.206832], [0.282632, 0.0, 2.068548], [2.543368, 2.826, 2.068548], [1.5543, 1.2717, 4.343928], [4.3803, 1.5543, 3.930265], [1.2717, 4.0977, 4.343928], [4.0977, 4.3803, 3.930265], [-0.282632, 0.0, 6.205645], [3.108632, 2.826, 6.205645], [0.0, 0.0, 0.0], [2.826, 2.826, 0.0], [0.0, 0.0, 4.137096], [2.826, 2.826, 4.137096], [2.826, 0.0, 2.068548], [0.0, 2.826, 2.068548], [2.826, 0.0, 6.205645], [0.0, 2.826, 6.205645]]}, "structure_after_relaxing_A": {"symbols": ["O", "O", "O", "O", "O", "O", "O", "O", "O", "O", "O", "O", "Zr", "Zr", "Zr", "Ti", "Pb", "Pb", "Pb", "Pb"], "cell": [[5.652, 0.0, 0.0], [0.0, 5.652, 0.0], [0.018915, -0.061856, 8.355042]], "positions": [[1.080819, 1.704789, 8.15887], [3.871503, 1.047855, 0.010394], [1.799412, 4.542289, 8.344648], [4.590096, 3.885355, 0.196172], [0.193759, 0.161849, 2.092787], [2.653919, 2.634792, 2.145537], [1.598931, 1.303037, 4.374565], [4.340927, 1.570383, 4.159844], [1.329988, 4.019761, 4.195198], [4.071984, 4.287107, 3.980478], [5.477156, -0.223705, 6.262256], [3.016996, 2.955352, 6.209505], [-0.0, 0.0, 0.0], [2.826, 2.826, 0.0], [0.009458, -0.030928, 4.177521], [2.835458, 2.795072, 4.177521], [2.795155, 0.062015, 2.120239], [0.056974, 2.77872, 2.176868], [2.87576, -0.123871, 6.234804], [-0.038059, 2.811424, 6.178175]]}}], "superlattice": {"thicknesses_A": {"KNbO₃": 22.0, "PbZr₀.₇₅Ti₀.₂₅O₃": 27.2}, "atoms_held": [1, 3, 6, 8, 11, 14, 17, 20, 23, 26, 29, 31, 34, 36, 39, 42, 45, 48, 51, 53, 56, 59, 63, 66, 70, 73, 76, 79, 82, 85, 89, 92, 95, 98, 102, 105, 108, 111, 115, 118], "structure_before_relaxing_A": {"symbols": ["O", "O", "O", "O", "O", "O", "O", "O", "O", "O", "O", "O", "O", "O", "O", "O", "O", "O", "O", "O", "O", "O", "O", "O", "O", "O", "O", "O", "O", "O", "O", "O", "O", "Nb", "Nb", "Nb", "Nb", "Nb", "Nb", "Nb", "Nb", "Nb", "Nb", "Nb", "K", "K", "K", "K", "K", "K", "K", "K", "K", "K", "K", "O", "O", "O", "O", "O", "O", "O", "O", "O", "O", "O", "O", "O", "O", "O", "O", "O", "O", "O", "O", "O", "O", "O", "O", "O", "O", "O", "O", "O", "O", "O", "O", "O", "O", "O", "O", "O", "O", "O", "Zr", "Zr", "Zr", "Zr", "Zr", "Zr", "Zr", "Zr", "Zr", "Zr", "Ti", "Ti", "Ti", "Pb", "Pb", "Pb", "Pb", "Pb", "Pb", "Pb", "Pb", "Pb", "Pb", "Pb", "Pb", "Pb"], "cell": [[5.652, 0.0, 0.0], [0.0, 5.652, 0.0], [0.061474, -0.201032, 49.132604]], "positions": [[1.474583, 1.2119, 49.132384], [1.413109, 1.412932, 7.992041], [1.413109, 1.412932, 15.984302], [4.239109, 1.413068, 7.992481], [4.239109, 1.413068, 15.984742], [1.474365, 4.0379, 49.132384], [1.412891, 4.238932, 7.992041], [1.412891, 4.238932, 15.984302], [4.238891, 4.239068, 7.992481], [4.238891, 4.239068, 15.984742], [5.651492, -0.000347, 1.998065], [5.651492, -0.000347, 9.990326], [5.651492, -0.000347, 17.982587], [2.826508, 2.825653, 1.998065], [2.826508, 2.825653, 9.990326], [2.826508, 2.825653, 17.982587], [1.413109, 1.412932, 3.99635], [1.413109, 1.412932, 11.988611], [1.413109, 1.412932, 19.980872], [4.239109, 1.413068, 3.99591], [4.239109, 1.413068, 11.988171], [4.239109, 1.413068, 19.980432], [1.412891, 4.238932, 3.99635], [1.412891, 4.238932, 11.988611], [1.412891, 4.238932, 19.980872], [4.238891, 4.239068, 3.99591], [4.238891, 4.239068, 11.988171], [4.238891, 4.239068, 19.980432], [5.652508, 0.000347, 5.994196], [5.652508, 0.000347, 13.986457], [2.825492, 2.826347, 5.994196], [2.825492, 2.826347, 13.986457], [2.825492, 2.826347, 21.978718], [-0.0, -0.0, 0.0], [5.652, -0.0, 7.992261], [5.652, -0.0, 15.984522], [2.826, 2.826, 7.992261], [2.826, 2.826, 15.984522], [5.652, -0.0, 3.99613], [5.652, -0.0, 11.988391], [5.652, -0.0, 19.980652], [2.826, 2.826, 3.99613], [2.826, 2.826, 11.988391], [2.826, 2.826, 19.980652], [2.825328, -0.000307, 1.998065], [2.825328, -0.000307, 9.990326], [2.825328, -0.000307, 17.982587], [5.652672, 2.825693, 1.998065], [5.652672, 2.825693, 9.990326], [5.652672, 2.825693, 17.982587], [2.826672, 0.000307, 5.994196], [2.826672, 0.000307, 13.986457], [5.651328, 2.826307, 5.994196], [5.651328, 2.826307, 13.986457], [5.651328, 2.826307, 21.978718], [1.066633, 1.751181, 23.871306], [1.085548, 1.689325, 32.226348], [1.104463, 1.627469, 40.58139], [3.876232, 1.032391, 24.077872], [3.895147, 0.970535, 32.432914], [3.914062, 0.908679, 40.787956], [3.871503, 1.047855, 0.010394], [1.785226, 4.588681, 24.057084], [1.804141, 4.526825, 32.412126], [1.823056, 4.464969, 40.767168], [4.594825, 3.869891, 24.26365], [4.61374, 3.808035, 32.618692], [4.632655, 3.746179, 40.973734], [4.590096, 3.885355, 0.196172], [0.198488, 0.146385, 26.160265], [0.217403, 0.084529, 34.515307], [0.236318, 0.022673, 42.870349], [2.658648, 2.619328, 26.213015], [2.677563, 2.557472, 34.568057], [2.696478, 2.495616, 42.923099], [1.60366, 1.287573, 28.442043], [1.622575, 1.225717, 36.797085], [1.64149, 1.163861, 45.152127], [4.345656, 1.554919, 28.227322], [4.364571, 1.493063, 36.582364], [4.383486, 1.431207, 44.937406], [1.334717, 4.004297, 28.262676], [1.353632, 3.942441, 36.617718], [1.372547, 3.880585, 44.97276], [4.076713, 4.271643, 28.047956], [4.095628, 4.209787, 36.402998], [4.114543, 4.147931, 44.75804], [5.46297, 5.474687, 21.974692], [5.481885, 5.412831, 30.329734], [5.5008, 5.350975, 38.684776], [5.519715, 5.289119, 47.039818], [3.021725, 2.939888, 30.276983], [3.04064, 2.878032, 38.632025], [3.059555, 2.816176, 46.987067], [5.656729, -0.015464, 24.067478], [5.675644, -0.07732, 32.42252], [5.694559, -0.139176, 40.777562], [2.830729, 2.810536, 24.067478], [2.849644, 2.74868, 32.42252], [2.868559, 2.686824, 40.777562], [2.826, 2.826, -0.0], [5.666187, -0.046392, 28.244999], [5.685102, -0.108248, 36.600041], [5.704017, -0.170104, 44.955083], [2.840187, 2.779608, 28.244999], [2.859102, 2.717752, 36.600041], [2.878017, 2.655896, 44.955083], [2.799884, 0.046551, 26.187717], [2.818799, -0.015305, 34.542759], [2.837714, -0.077161, 42.897801], [0.061703, 2.763256, 26.244346], [0.080618, 2.7014, 34.599388], [0.099533, 2.639544, 42.95443], [2.861574, -0.077479, 21.94724], [2.880489, 5.512665, 30.302282], [2.899404, 5.450809, 38.657324], [2.918319, 5.388953, 47.012366], [5.61867, 2.79596, 30.245653], [5.637585, 2.734104, 38.600695], [5.6565, 2.672248, 46.955737]]}, "structure_after_relaxing_A": {"symbols": ["O", "O", "O", "O", "O", "O", "O", "O", "O", "O", "O", "O", "O", "O", "O", "O", "O", "O", "O", "O", "O", "O", "O", "O", "O", "O", "O", "O", "O", "O", "O", "O", "O", "Nb", "Nb", "Nb", "Nb", "Nb", "Nb", "Nb", "Nb", "Nb", "Nb", "Nb", "K", "K", "K", "K", "K", "K", "K", "K", "K", "K", "K", "O", "O", "O", "O", "O", "O", "O", "O", "O", "O", "O", "O", "O", "O", "O", "O", "O", "O", "O", "O", "O", "O", "O", "O", "O", "O", "O", "O", "O", "O", "O", "O", "O", "O", "O", "O", "O", "O", "O", "Zr", "Zr", "Zr", "Zr", "Zr", "Zr", "Zr", "Zr", "Zr", "Zr", "Ti", "Ti", "Ti", "Pb", "Pb", "Pb", "Pb", "Pb", "Pb", "Pb", "Pb", "Pb", "Pb", "Pb", "Pb", "Pb"], "cell": [[5.652, 0.0, 0.0], [0.0, 5.652, 0.0], [0.061474, -0.201032, 49.132604]], "positions": [[1.334405, 1.303166, 48.940814], [1.413109, 1.412932, 7.992041], [1.415185, 1.369748, 15.978304], [4.239109, 1.413068, 7.992481], [4.244836, 1.373499, 15.98355], [1.642776, 4.262499, 49.044933], [1.412891, 4.238932, 7.992041], [1.414621, 4.202106, 15.97393], [4.238891, 4.239068, 7.992481], [4.243124, 4.19831, 15.98196], [5.660088, 0.020964, 1.967823], [5.651492, -0.000347, 9.990326], [5.653199, -0.031675, 17.973716], [2.834554, 2.78772, 2.039481], [2.826508, 2.825653, 9.990326], [2.803912, 2.805269, 17.965668], [1.414716, 1.375055, 4.00767], [1.413109, 1.412932, 11.988611], [1.397691, 1.393201, 19.975915], [4.255015, 1.381517, 4.007099], [4.239109, 1.413068, 11.988171], [4.224106, 1.404333, 19.923813], [1.410968, 4.212979, 3.991391], [1.412891, 4.238932, 11.988611], [1.388836, 4.219105, 19.986955], [4.245961, 4.219277, 3.991481], [4.238891, 4.239068, 11.988171], [4.202978, 4.238284, 19.949795], [5.654838, -0.01359, 5.9921], [5.652508, 0.000347, 13.986457], [2.829257, 2.814845, 6.005411], [2.825492, 2.826347, 13.986457], [2.869553, 2.749172, 21.943657], [-0.021677, 0.003985, 0.025196], [5.652, 0.0, 7.992261], [5.660816, 0.112191, 15.9726], [2.826, 2.826, 7.992261], [2.832549, 2.940791, 15.98854], [5.657578, 0.124606, 4.029584], [5.652, 0.0, 11.988391], [5.786993, -0.003398, 19.953503], [2.8312, 2.955434, 3.974101], [2.826, 2.826, 11.988391], [2.957709, 2.825486, 19.980616], [2.82874, 0.042522, 2.004041], [2.825328, -0.000307, 9.990326], [2.862633, 0.023145, 17.96003], [5.660079, 2.856098, 2.004997], [5.652672, 2.825693, 9.990326], [5.685145, 2.845716, 17.964506], [2.828938, 0.028362, 6.009538], [2.826672, 0.000307, 13.986457], [5.654485, 2.856624, 6.008816], [5.651328, 2.826307, 13.986457], [5.717522, 2.83348, 21.985216], [1.104634, 1.727435, 24.180263], [1.085548, 1.689325, 32.226348], [1.113539, 1.611046, 40.581917], [3.92382, 1.050467, 24.068898], [3.895147, 0.970535, 32.432914], [3.91295, 0.904712, 40.757228], [4.175588, 1.251808, -0.180908], [1.800345, 4.570033, 23.916929], [1.804141, 4.526825, 32.412126], [1.818634, 4.458476, 40.774487], [4.570572, 3.916535, 24.256986], [4.61374, 3.808035, 32.618692], [4.63517, 3.735193, 40.941002], [4.477731, 4.108416, -0.08097], [0.206574, -0.121121, 26.177826], [0.217403, 0.084529, 34.515307], [0.224086, -0.00188, 42.871713], [2.656609, 2.928369, 26.244746], [2.677563, 2.557472, 34.568057], [2.88268, 2.481021, 42.917976], [1.6085, 1.305328, 28.3554], [1.622575, 1.225717, 36.797085], [1.734795, 1.097244, 45.06821], [4.339768, 1.590689, 28.194565], [4.364571, 1.493063, 36.582364], [4.459874, 1.459382, 44.993096], [1.313054, 4.020604, 28.381602], [1.353632, 3.942441, 36.617718], [1.418856, 3.879813, 44.91562], [4.019208, 4.352929, 28.139447], [4.095628, 4.209787, 36.402998], [4.17685, 4.121728, 44.802237], [5.525963, 5.638101, 21.928354], [5.464143, 5.451736, 30.337742], [5.5008, 5.350975, 38.684776], [5.793795, 5.337917, 47.043538], [3.020678, 2.911592, 30.283658], [3.04064, 2.878032, 38.632025], [3.020809, 2.775815, 46.935161], [5.707145, -0.020004, 24.075496], [5.675644, -0.07732, 32.42252], [5.682983, -0.137657, 40.777011], [2.852791, 2.804321, 24.131571], [2.849644, 2.74868, 32.42252], [2.850728, 2.681324, 40.763006], [2.797591, 2.841288, -0.066467], [5.668427, -0.026844, 28.25401], [5.685102, -0.108248, 36.600041], [5.669019, -0.162146, 44.96396], [2.846338, 2.787618, 28.282957], [2.859102, 2.717752, 36.600041], [2.824178, 2.646689, 44.934662], [2.820398, -0.150758, 26.255589], [2.818799, -0.015305, 34.542759], [2.774584, -0.079137, 42.893737], [0.104939, 2.823445, 26.206319], [0.080618, 2.7014, 34.599388], [-0.105008, 2.677156, 42.959257], [2.982401, 0.046379, 22.07289], [2.884719, 5.519573, 30.295621], [2.899404, 5.450809, 38.657324], [2.708081, 5.419359, 46.994444], [5.62801, 2.8139, 30.263829], [5.637585, 2.734104, 38.600695], [5.518329, 2.683095, 46.957629]]}}, "run_times": ["r²SCAN relaxation of a strained layer in the DFT code, 4 runs (20 atoms): 16 to 91 s each on 16 vCPUs (AMD EPYC, Intel Xeon).", "r²SCAN bands and permittivity of a strained layer in the DFT code, 2 runs (20 atoms): 78 to 481 s each on 16 vCPUs (Intel Xeon).", "r²SCAN, HSE06, dielectric-dependent hybrid and spin–orbit levels of a strained layer in the DFT code, 2 runs (20 atoms): 92 to 169 s each on 16 vCPUs (AMD EPYC, Intel Xeon).", "r²SCAN relaxation of the superlattice (120 atoms): 748 s on 16 vCPUs (Intel Xeon)."]}